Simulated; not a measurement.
{"formula": "Ca3Cu8Zn", "space_group": "R3m", "property": "orbital make-up of the electronic states", "method": {"name": "r²SCAN, with Löwdin's projections of the states", "program": "our DFT code", "known_error": "In our tests on 61 crystals, our DFT code and VASP agreed within 0.05 eV on a centre and 1 point on a share nine times in ten, but another choice of orbitals often changes a share by 10 to 60% of itself, and typically moves a centre by 0.1 eV, or by 0.3 for an early metal's d and 0.7 for a metal's p."}, "notes": ["Our DFT code projects the states on free atoms' orbitals, made orthogonal by Löwdin's method, and our own script averages over energy, so counts and shares are approximate.", "A shell's centre is the mean energy of the middle 80% of its filled states, over all its element's atoms, and its marks are the means around their 10% and 90% points. Its count includes its share of the bonds, so a formally empty shell has one too.", "In our tests against measurement (in arXiv:1505.05245 and arXiv:2007.11150), r²SCAN put the d states of Zn and Cd 1.6 to 3.2 eV too high.", "Energies are from the Fermi level, and states are counted down to −12 eV, or −17 for Zn 3d. A shell may have gaps between its marks, so its centre is a mean and needn't be a level. Weight in a distant band can pull a mark far out, and the centre too.", "Densities of states are of both spins, and are converged to about 5%, except beside narrow peaks and in dips. Those at the Fermi level are averaged over about 0.1 eV, so beside a steep edge they take in its tail.", "The empty d shell of Ca is projected on for the shares, and not for the counts.", "The d shell of Ca is wide enough to take in part of the neighbours' states, so its weight at the Fermi level can be too high."], "caution": "Some of these results are doubtful; see the notes after them.", "structure": {"cell": {"a": 5.109, "c": 25.209}, "sites": [["Ca", "3a", 0, 0, 0], ["Ca", "3a", 0, 0, 0.1292], ["Ca", "3a", 0, 0, 0.5154], ["Cu", "3a", 0, 0, 0.3178], ["Cu", "3a", 0, 0, 0.8186], ["Cu", "9b", 0.168, 0.832, 0.3995], ["Cu", "9b", 0.1688, 0.8312, 0.9036], ["Zn", "3a", 0, 0, 0.6369]], "relaxed_in": "r²SCAN", "starting_structure": "a calculated one from the Alexandria database"}, "values": {"filled_shells": {"Cu 3d": {"electrons_per_atom": 9.8, "centre_eV": -3.18, "lower_mark_eV": -4.1, "upper_mark_eV": -2.3}, "Zn 3d": {"electrons_per_atom": 10.0, "centre_eV": -7.33, "lower_mark_eV": -7.4, "upper_mark_eV": -7.3}}, "states_at_the_fermi_level_per_eV_per_atom": 0.45, "mean_states_per_eV_per_atom_in_ranges_from_the_fermi_level": {"−1.5 to 0 eV": 0.34, "−0.3 to 0 eV": 0.41, "0 to 0.3 eV": 0.48, "0 to 1.5 eV": 0.43}, "shares_at_the_fermi_level_percent": {"Ca 3d": 31, "Cu 3d": 16, "the rest": 54}, "states_at_the_fermi_level_per_eV_per_atom_of_its_element": {"Ca 3d": 0.55, "Cu 3d": 0.11, "Zn 3d": 0.004}}, "ground_state": {"method": "r²SCAN", "program": "our DFT code", "energy_above_hull_meV_per_atom": 69, "magnetic_order": "none"}, "notes_on_the_results": {"notes": ["Within 1.5 eV of the Fermi level the density of states, per eV and atom and averaged over about 0.1 eV, is highest (0.53) at +0.10 eV. Within 1.5 eV of the Fermi level it is lowest (0.24) at −1.45 eV.", "The rest of the states lies in shells that aren't named, such as most elements' outer s, or in no orbital, as between the atoms. At the Fermi level it is so large that the named shells are a poor description. Most metals' empty p shells aren't projected on, so their neighbours' counts and shares take in part of that weight."]}, "run_times": {"this_property": ["Our DFT code, r²SCAN single point with density of states, 2 runs (12 atoms, 8×8×8 k-mesh, 15×15×15 k-mesh for the density of states): 52 s to 1.7 min each on 16 vCPUs.", "Of these, the runs added for the analysis of the shells (methods run: r²SCAN) used 14 vCPU-minutes.", "Of these, the runs added for the analysis of the Fermi level (methods run: r²SCAN) used 28 vCPU-minutes.", "A calculation may also rest on runs that weren't added for it."]}}